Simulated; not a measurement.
{"formula": "ZrFe4Ge6", "space_group": "I-42m", "property": "electric field gradients and quadrupole couplings", "method": {"name": "r²SCAN", "program": "dft", "known_error": "In our tests on 74 crystals, none a known magnet or with a U, 83 quadrupole couplings lay typically 10% from the measured ones, but small ones can be far off, and in four salts with nearly degenerate d orbitals Fe's Mössbauer splittings were mostly 1.6 to 3 times too large."}, "notes": ["The gradients are for atoms at rest. Vzz is the tensor's principal value of largest size. A coupling is the size of eQVzz/h, for the isotope's tabulated quadrupole moment Q (Stone, IAEA, INDC(NDS)-0833, 2021). A site's number counts its element's sites in the structure's order.", "The remaining notes are on the crystal's structure and ground state.", "r²SCAN puts the magnetic metals Cr, Fe and Co too low in energy beside many of their compounds, so one that has been made can seem unstable, most of all where that element is among its competing phases.", "r²SCAN can give a metal moments that are too large, or that the real one lacks, and can choose the wrong order."], "caution": "Some of these results are doubtful; see the notes after them.", "values": {"sites": {"Zr": {"Vzz_1e21_V_per_m2": 10.7, "asymmetry": 0.01, "isotope": "91Zr", "quadrupole_coupling_size_MHz": 45.4, "highest_NQR_line_MHz": 13.6}, "Fe": {"Vzz_1e21_V_per_m2": 3.0, "asymmetry": 0.41}, "Ge1": {"Vzz_1e21_V_per_m2": 14.5, "asymmetry": 0.64, "Vzz_axis": "along c", "isotope": "73Ge", "quadrupole_coupling_size_MHz": 68.8, "highest_NQR_line_MHz": 11.1}, "Ge2": {"Vzz_1e21_V_per_m2": -17.3, "asymmetry": 0.17, "Vzz_axis": "towards a neighbouring Fe", "isotope": "73Ge", "quadrupole_coupling_size_MHz": 81.8, "highest_NQR_line_MHz": 13.6}}}, "structure": {"cell": {"a": 6.119, "c": 8.693}, "sites": [["Zr", "2a", 0, 0, 0], ["Fe", "8i", 0.1718, 0.1718, 0.4199], ["Ge", "4c", 0, 0.5, 0], ["Ge", "8i", 0.1779, 0.1779, 0.706]], "relaxed_in": "r²SCAN", "starting_structure": "a calculated one from the Alexandria database"}, "ground_state": {"method": "r²SCAN", "program": "dft", "energy_above_hull_meV_per_atom": 160, "magnetic_order": "antiferromagnetic"}, "notes_on_the_results": {"notes": ["By Löwdin's projections, Ge1's p orbital along the axis of Vzz holds 0.78 electrons, and the two across it 1.02 each on average; Ge2's p orbital along the axis of Vzz holds 1.10 electrons, and the two across it 0.86 each on average. These counts move charge from anions to cations, so they compare only between sites with like neighbours, and to about 0.03 electron. In our tests such counts followed large changes of a gradient, but not always those of about 10%.", "At Zr and Fe, a coarser mesh of k-points may change the gradient by up to a quarter, or by 0.04 × 10²¹ V/m² where it is small.", "The gradients are those of the magnetic state, whose order, uneven filling of the orbitals or slight distortion can give a site a gradient or an asymmetry that the structure's symmetry forbids. Where it makes a site's atoms differ, the largest is given. Vzz runs from +13.7 to +14.5 at Ge1. An NQR line leaves out the hyperfine field of that order, which would split it.", "The remaining notes are on the crystal's structure and ground state.", "In its magnetic order, a distortion shifts atoms by up to 0.02 Å, which is averaged out in the structure that is given."]}, "run_times": {"this_property": ["r²SCAN single point with electric field gradients, 2 runs (11 atoms, spin-polarised): 1.9 min (8×8×8 k-mesh) and 4.6 min (1,152 k-points) on 16 vCPUs (AMD EPYC).", "r²SCAN single point (11 atoms, 8×8×8 k-mesh, spin-polarised): 2.6 min on 16 vCPUs (AMD EPYC).", "Together these used 2.4 vCPU-hours."]}}